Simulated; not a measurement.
{"material": "amorphous As₁₉S₇₃Te₈", "nominal_atomic_percent": {"As": 19.0, "S": 73.0, "Te": 8.0}, "how_its_cells_were_made": "A learned potential (a NEP) cooled 6 melts of about 100 atoms (starting temperature 1200 K) at 0.7 K/ps, under 0.3 GPa, and another, PET-MAD, annealed them. VASP, in r²SCAN+rVV10 without spin, then relaxed each glass's atoms and volume at 0 K. The melts were cooled under a load, which was chosen to bring six trial glasses near their measured densities. So fast a quench leaves more disorder than a real glass has, and the composition may really crystallise or unmix.", "cell": "Number 6 of 6. One cell's values scatter about the glass's.", "atoms_in_the_cell": {"As": 20, "S": 75, "Te": 8}, "structure": {"method": "A learned potential's quench, last relaxed in r²SCAN+rVV10 by our DFT code.", "cubic_cell_side_angstrom": 14.055, "positions_angstrom": {"As": [[11.51, 0.41, 2.12], [5.05, 13.19, 1.06], [11.25, 7.94, 0.27], [6.5, 11.01, 7.75], [9.88, 10.73, 1.63], [0.52, 7.82, 12.07], [9.93, 5.68, 5.54], [3.31, 1.96, 13.83], [11.44, 4.67, 9.74], [13.78, 12.63, 11.88], [10.17, 5.46, 12.8], [6.88, 8.91, 11.72], [13.07, 10.8, 1.0], [2.68, 5.36, 0.09], [10.04, 9.42, 11.42], [9.25, 8.75, 7.42], [3.65, 9.47, 11.63], [1.46, 2.42, 3.4], [1.78, 13.13, 4.53], [3.44, 12.97, 10.92]], "S": [[1.25, 6.62, 5.17], [10.49, 11.36, 10.02], [11.39, 5.7, 0.68], [9.83, 8.47, 1.92], [9.01, 3.73, 6.39], [11.95, 2.93, 11.11], [5.73, 8.0, 3.01], [5.2, 0.85, 2.66], [1.32, 9.77, 4.39], [6.58, 13.91, 13.73], [5.98, 8.88, 8.31], [13.44, 4.84, 8.66], [2.03, 6.85, 10.62], [7.16, 1.09, 3.05], [10.47, 6.83, 7.43], [7.17, 7.55, 13.54], [3.4, 1.68, 6.14], [6.62, 4.86, 11.79], [4.94, 10.62, 12.94], [11.28, 1.25, 6.51], [13.68, 9.48, 10.73], [8.62, 13.42, 6.1], [11.8, 11.2, 2.84], [13.28, 8.48, 1.1], [5.11, 12.62, 5.11], [13.71, 13.93, 4.82], [8.44, 10.43, 4.52], [2.4, 6.64, 1.9], [6.12, 4.97, 5.35], [4.6, 6.24, 5.94], [2.14, 0.39, 2.71], [12.55, 10.04, 7.75], [9.88, 9.16, 5.23], [8.35, 10.38, 12.61], [11.17, 10.97, 13.8], [4.77, 5.34, 9.39], [9.74, 2.86, 2.63], [6.22, 11.58, 2.22], [6.17, 2.94, 12.26], [11.96, 4.79, 5.15], [0.86, 0.91, 9.65], [1.16, 2.64, 13.2], [0.28, 1.76, 5.29], [7.16, 8.0, 6.87], [6.42, 4.57, 8.46], [10.23, 3.21, 12.17], [2.56, 14.05, 9.01], [5.45, 1.5, 6.28], [11.78, 6.19, 11.39], [9.85, 13.94, 0.61], [8.65, 8.01, 10.36], [7.85, 13.35, 9.64], [9.12, 12.39, 4.4], [1.05, 11.41, 3.21], [2.93, 10.96, 10.02], [9.42, 12.87, 10.87], [12.64, 8.58, 9.13], [10.36, 13.6, 7.2], [1.81, 9.4, 13.04], [0.69, 4.28, 0.28], [5.71, 6.18, 13.19], [4.5, 11.72, 6.83], [6.94, 6.4, 2.56], [13.48, 13.51, 9.77], [11.58, 2.65, 1.77], [6.31, 11.97, 9.82], [5.94, 4.76, 3.32], [13.3, 14.03, 0.76], [4.78, 11.15, 3.58], [12.66, 0.28, 12.87], [1.82, 13.4, 12.43], [10.4, 2.79, 7.56], [3.14, 3.19, 4.71], [4.19, 2.58, 11.76], [3.85, 3.62, 1.1]], "Te": [[4.03, 8.37, 1.3], [13.09, 6.77, 4.31], [6.13, 2.16, 8.5], [1.07, 4.64, 10.37], [8.23, 1.64, 0.92], [0.78, 10.4, 6.7], [1.78, 7.62, 7.38], [3.16, 5.02, 7.56]]}}, "density": {"method": "The volume that VASP's r²SCAN+rVV10 gave after the learned potential's quench.", "known_error": "It was about 4% under the measured density in 32 chalcogenide glasses and films.", "g_per_cm3": 2.94}, "thermal_conductivity": {"method": "Calculated by the harmonic theory of Allen and Feldman, in r²SCAN+rVV10 without spin, by our plane-wave PAW DFT code. That relaxed the cell's atoms again at its volume, to 0.003 eV/Å, and found its force constants by perturbation theory, at 300 eV and Γ. They were interpolated to 4×4×4 wavevectors, with the long-ranged forces of the Born charges. A mode's diffusivity sums its couplings to the others by the heat flux, and we gave that sum's delta function a Gaussian's standard deviation of 0.54 meV, which is four spacings of the lower half of the modes. The modes have Bose–Einstein statistics, and the structure is frozen at every temperature. Anharmonicity, the long free paths of sound waves, any electrons' heat and a film's interfaces are left out.", "known_error": "It usually reads low, and it failed its check on changes. For about 35 chalcogenide glasses and films at room temperature, it gave a median of about 0.75 of the measured value, and 0.6 to 1.15 for eight in ten. Most bulk selenides read about 0.7, as did Ge₂Sb₂Te₅, the best-measured film, while one laboratory's films and two Te-rich glasses mostly read high. It followed the changes among bulk Ge–Ga–Se glasses, but among like tellurides it did worse than assuming none. Other temperatures are unchecked, and many such glasses soften or crystallise below 600 K.", "at_300_k_w_per_m_k": 0.146, "along_x_y_and_z_at_300_k_w_per_m_k": [0.145, 0.16, 0.134], "by_temperature_w_per_m_k": {"100 K": 0.129, "150 K": 0.138, "200 K": 0.143, "250 K": 0.145, "300 K": 0.146, "400 K": 0.148, "500 K": 0.149, "600 K": 0.149}}, "dielectric_response": {"method": "Perturbation theory in r²SCAN+rVV10 by our DFT code, on one shifted k-point, with the ions' part from the harmonic modes at Γ. One soft mode can dominate that part in a cell.", "known_error": "These weren't checked against measurements, and defect levels in a quenched cell's gap can inflate them. In 99 chalcogenide cells the electronic constant was a median 6% above that of a method in VASP, and the static one 9%.", "electronic_dielectric_constant": 6.18, "static_dielectric_constant": 8.78, "mean_born_charges_e": {"As": 1.86, "S": -0.61, "Te": 1.06}}, "run_times": ["r²SCAN+rVV10 relaxation, perturbation theory with a field and Allen–Feldman sums in our DFT code (103 atoms): 721 s on 16 vCPUs (AMD EPYC)."]}